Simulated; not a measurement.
{"material": "P6₃/mmc Ti₂AlC(0001) on P6/mmm TaB₂(0001)", "family": "joints between two conductors", "design": {"substrate": "TaB2", "film": "Ti2AlC", "fit": 1}, "method": "One abrupt interface between two stoichiometric slabs in vacuum, at 0 K, with the film strained to the substrate. Indices are on the axes of each space group's standard setting. Each crystal was relaxed beforehand in r²SCAN+rVV10 in VASP. The learned potential PET-MAD ranked its faces and endings, and with D3 chose the arrangement, and but for magnetic metals and some other magnets set the film's thinning and inner displacements and each slab's far face, which DFT holds as they are. r²SCAN+rVV10 in our DFT code (PAW, 480 eV, dipole correction) relaxed up to 6 Å on each side of the interface, and the same atoms of each slab alone, for up to three pairs of endings. The values are those of the pair with the highest work of separation less the cost of its two cuts, which is the potential's less what the bare slabs gain in DFT.", "check_against_measurements": {"summary": "The works were compared with published values for 30 pairs. The 6 pairs of solid elements, whose values rest on estimated surface energies, were 0.27 J/m² off (root mean square), but the 24 of a metal on a carbide, nitride or boride, mostly measured as liquid drops and then raised by 28% (the median by which the solid metals' calculated surface energies exceed their liquids' measured surface tensions), were 1.3 J/m² too high on average, and their differences hardly beat predicting none (1.15 against 1.26 J/m²). The work functions of 41 faces, nearly all of elements, were 0.31 eV off, and 0.11 eV too low on average. Works between other compounds, and the distance, are unchecked. About a fifth of the library was added after this comparison: most of its magnets, ordered alloys and semimetals, every crystal of over 24 atoms, and those with Pr, Nd or a noble gas.", "properties": {"work of separation": {"bar": "missed, with an error in a change of 1.18 J/m², against a bar of 0.45 and 1.44 for predicting no change", "least_change_taken_as_resolved": "1.45 J/m²"}, "contact potential": {"bar": "missed, with an error in a change of 0.41 eV, against a bar of 0.30 and 0.82 for predicting no change", "least_change_taken_as_resolved": "0.45 eV"}}}, "warnings": ["Nothing tests how far the two crystals would react in time, or whether this interface could be grown. Other faces, endings or oxygen contents can give very different values."], "substrate": {"formula": "TaB2", "space_group": "P6/mmm", "lattice_lengths_A": [3.082, 3.082, 3.31], "face": "(0001)", "cells_in_the_ending": 1, "outer_planes_before_relaxing": "B₂, Ta at 1.7 Å", "on_the_relaxed_bare_face": "each element's outermost atom lies at a depth of 0.0 Å for B and 1.7 Å for Ta", "bare_work_function_eV": 6.32}, "film": {"formula": "Ti2AlC", "space_group": "P6_3/mmc", "lattice_lengths_A": [3.052, 3.052, 13.682], "face": "(0001)", "cells_in_the_ending": 1, "outer_planes_before_relaxing": "Ti, C at 1.1 Å, Ti at 2.3 Å", "on_the_relaxed_bare_face": "each element's outermost atom lies at a depth of 0.0 Å for Ti, 1.1 Å for C and 4.5 Å for Al", "note": "The lattice lengths are the unstrained crystal's, and the bare levels the strained film's.", "bare_work_function_eV": 4.82}, "fit": "1 cell of Ti₂AlC(0001) on 1 of TaB₂(0001), with [2-1-10] along [11-20], in 8.2 Å² and 20 atoms; the film is strained by +1.0% and +1.0% in the plane and −0.5% along its normal", "values": {"work_of_separation_J_per_m2": 7.5, "shortest_distance_across_A": 2.37, "contact_potential_eV": -1.5}, "standard_errors": {}, "definitions": {"work_of_separation_J_per_m2": "The energy to part the interface into two relaxed slabs, with the film still strained.", "shortest_distance_across_A": "The shortest distance between an atom of the substrate and one of the film.", "contact_potential_eV": "The film's work function less the substrate's, on the bare faces that join."}, "search": ["the learned potential PET-MAD, with D3's dispersion, relaxed 32 placings of 4 pairs of endings, and has a work of separation of 7.88 J/m² for this one", "TaB₂ ends, before relaxing and in one cell of its face, in B₂, Ta at 1.7 Å", "Ti₂AlC ends, before relaxing and in one cell of its face, in Ti, C at 1.1 Å, Ti at 2.3 Å"], "other_endings": [], "bonding": "shortest distance across 2.37 Å (Ti–B, the film's atom first); contacts within 1.17 times their covalent radii and 0.7 Å of both atoms' shortest: Ti–B 72.9 per nm² at 2.37–2.39 Å", "structure": {"cell_A": [[3.082, 0.0, 0.0], [-1.541, 2.669, 0.0], [0.0, 0.0, 38.4]], "symbols": "Ta B B Ta B B Ta B B Ta B B Al Ti C Ti Al Ti C Ti", "substrate_atoms": 12, "positions_from_the_learned_potential_A": [[1.54, 2.67, 7.0], [-0.0, 1.78, 8.55], [1.54, 0.89, 8.55], [1.54, 2.67, 10.21], [0.0, 1.78, 11.87], [1.54, 0.89, 11.87], [0.0, 0.0, 13.53], [-0.0, 1.78, 15.17], [1.54, 0.89, 15.17], [-1.54, 2.67, 16.8], [0.0, 1.78, 18.46], [1.54, 0.89, 18.48], [1.55, 0.89, 31.4], [-1.54, 2.67, 29.18], [0.0, 1.78, 28.03], [1.54, 0.89, 26.89], [1.54, 2.67, 24.65], [1.54, 0.89, 22.38], [0.0, 1.78, 21.32], [-1.54, 2.67, 20.03]], "relaxed_positions_A": [[1.54, 2.67, 7.0], [-0.0, 1.78, 8.55], [1.54, 0.89, 8.55], [1.54, 2.67, 10.21], [0.0, 1.78, 11.87], [1.54, 0.89, 11.87], [0.0, 0.0, 13.53], [-0.0, 1.78, 15.18], [1.54, 0.89, 15.17], [-1.54, 2.67, 16.8], [-0.0, 1.78, 18.48], [1.54, 0.89, 18.5], [1.55, 0.89, 31.43], [-1.54, 2.67, 29.21], [0.0, 1.78, 28.06], [1.54, 0.89, 26.92], [1.54, 2.67, 24.68], [1.54, 0.89, 22.41], [0.0, 1.78, 21.35], [-1.54, 2.67, 20.06]], "largest_force_eV_per_A": 0.055}, "run_times": ["structure search with the learned potential PET-MAD and D3 (20 atoms): 58 s on 16 vCPUs (AMD EPYC).", "r²SCAN+rVV10 relaxation of a slab in our DFT code, 3 runs (8 to 20 atoms): 16 to 50 s each on 16 vCPUs (Intel Xeon).", "r²SCAN+rVV10 single point of a slab in our DFT code, 3 runs (8 to 20 atoms): 17 to 31 s each on 16 vCPUs (Intel Xeon)."]}